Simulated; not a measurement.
{"material": "amorphous SiO₂/largely crystalline HfO₂ with an oxide layer of Po, at 3.6×10¹⁴ cations/cm²", "family": "thinner and thicker dipole layers between amorphous silica and largely crystalline hafnia", "design": {"dopant": "Po", "codopant": null, "share": 50, "cations": 4}, "added_cations_1e14_per_cm2": {"Po": 3.63}, "method": "Learned potentials made this structure. NEP89 quenched the two films, and PET-MAD relaxed them, and then, with every mass set to 25 u, melted the middle of the stack at 5000 K, held it at 3200 K for 4.5 ps, cooled it to 1400 K in 9 ps and then to 100 K, and relaxed it. r²SCAN at 500 eV (PAW, Γ point, dipole correction) then relaxed it for up to 12 steps, towards 0.12 eV/Å. Atoms tagged 0 stayed where the potentials put them, and those tagged 2 moved as one body. The undoped stacks' and crystalline oxides' values were calculated beforehand in the DFT code, with the same PAW files. A threshold shift is the vacuum step of a blank, which is the same stack with a layer of HfO₂, less this stack's. The blank's layer has as many cations as this one. What HSE06 adds to the blank is taken from a blank with eight. No cell was tested for whether bonds still join the silica to the hafnia.", "check_against_measurements": "At this dose the method failed its check. With La, Al and Y, mean shifts from the blank were 0.165 V off, where predicting no shift gives 0.166, though the three came out in the measured order. From the stack with no layer, which wasn't the check's zero, they were 0.05 V off. The measured values were interpolated or scaled from other doses, and the other elements and quantities are unchecked at this one. No measured shift was compared for Po.", "limits": "There is no silicon channel, gate metal or fixed charge, and the layer was put at the interface by hand. The potentials have no explicit long-range electrostatics. PET-MAD's energies favour large dipoles more than r²SCAN's do, so it probably exaggerates differences between layers. The slab's free faces can set its gap. The melt's height is fixed by an assumed volume for each oxide, which the added thickness mostly repeats.", "note": "This is one small glass. Its step scatters from glass to glass by 0.6 to 1.2 V, depending on the layer, so only the mean of many is a prediction. A state's shares are as the DFT code divides it among the atoms, and another division would give other shares.", "zero_of_the_shifts": "The blank only adds HfO₂ to HfO₂, which should shift nothing, yet its vacuum step lies 0.21 ± 0.05 V from that of the stack with no layer, for an unknown cause. So the zero of these shifts is unsure by about that much, and those from the blank were mostly more negative than the measured ones.", "threshold_shift_of_all_cells_V": {"mean": -0.795, "standard_error": 0.072, "cells": 125, "mean_from_the_stack_with_no_layer": -0.567}, "r2SCAN": {"vacuum_step_hafnia_less_silica_eV": -0.643, "slab_gap_eV": 2.915, "highest_filled_state_shares": {"O": 0.96, "Si": 0.0, "Hf": 0.04, "Po": 0.0}, "lowest_empty_state_shares": {"O": 0.47, "Si": 0.03, "Hf": 0.02, "Po": 0.47}, "threshold_shift_V": -0.972, "largest_force_left_eV_per_angstrom": 0.078, "dopants": {"Po": {"effective_coordination_number": 4.57, "oxygen_bond_angstrom": 2.151, "share_of_its_oxygens_on_Si": 0.62, "share_of_its_oxygens_on_Hf": 0.56}}, "Si_O_Si_bridges": 40, "oxygens_on_one_Si": 16, "O_O_bonds": 0}, "structure_from_the_learned_potentials": {"cell_angstrom": [10.5, 10.5, 28.0], "elements": "O O Si O O O O Si O O O Si O O O Si O Si Si O O O O O O O Si O Si Si O O O Si O O Si O Si O Si O O O O Si O O Si O Si O O O O Si O O Si O O Si Si O O Si Si O Si Si O O O O Hf O O O O O O O O O Hf Hf O Hf Hf O O Hf O Hf O O O Hf O Hf Hf O O O O O O Hf Hf O O O Hf Hf O O Hf O Hf O O Hf O O O Hf O O O O Hf Hf O Hf O O O Hf O O O O Hf Hf O Po Po O O O Po O O O Po O", "tags": "100010011000011001001011001001101010111110011001111100111000010011110011221211122212221211122112112121212221221112121211222212211112221121112121111111111111", "positions_angstrom": [[6.534, 9.179, 9.928], [10.329, 9.98, 5.508], [3.38, 1.358, 6.211], [6.757, 5.049, 8.405], [0.984, 9.44, 9.843], [6.169, 8.656, 5.707], [4.841, 9.188, 7.89], [1.236, 8.708, 11.272], [9.907, 6.007, 13.676], [3.032, 5.545, 5.282], [8.821, 7.913, 5.584], [7.364, 7.682, 6.251], [7.902, 3.769, 6.436], [7.922, 7.073, 10.273], [3.107, 1.944, 10.461], [0.332, 0.782, 6.326], [10.494, 8.426, 7.616], [4.132, 2.062, 9.234], [10.331, 9.633, 8.705], [9.469, 2.91, 8.432], [10.346, 2.714, 10.963], [4.723, 3.605, 9.032], [6.643, 6.795, 17.542], [5.172, 0.801, 9.59], [10.488, 4.592, 6.728], [1.016, 7.548, 5.317], [10.033, 3.742, 9.742], [3.54, 8.05, 5.945], [9.413, 3.357, 6.871], [3.873, 7.365, 11.056], [3.463, 9.014, 14.438], [0.295, 0.471, 7.93], [1.751, 9.792, 12.402], [10.304, 8.426, 5.986], [7.767, 6.16, 12.617], [1.853, 0.997, 5.89], [9.18, 0.826, 14.582], [6.478, 4.779, 10.877], [6.166, 1.045, 14.979], [3.363, 2.751, 12.868], [10.062, 2.739, 12.558], [9.912, 2.078, 6.004], [6.963, 6.157, 5.947], [4.533, 6.208, 10.029], [0.842, 4.563, 9.2], [3.625, 4.202, 6.049], [1.872, 6.428, 7.448], [9.514, 1.842, 15.763], [7.754, 8.351, 9.34], [4.132, 8.898, 10.449], [5.541, 4.925, 9.57], [9.721, 1.271, 13.101], [3.558, 1.579, 7.818], [3.666, 2.724, 5.359], [6.341, 2.565, 15.518], [5.122, 9.677, 9.403], [5.958, 8.016, 14.643], [4.324, 0.111, 5.744], [2.386, 6.914, 5.964], [5.187, 4.408, 6.416], [7.48, 7.823, 7.85], [7.837, 5.668, 11.063], [4.714, 9.126, 6.288], [2.556, 3.998, 7.272], [0.809, 7.89, 14.201], [2.231, 2.714, 14.031], [4.414, 7.716, 14.226], [1.423, 2.038, 17.462], [6.7, 4.818, 6.793], [1.29, 4.928, 7.684], [9.045, 4.82, 10.414], [8.89, 9.501, 9.36], [6.409, 5.61, 22.653], [1.159, 8.364, 20.892], [2.955, 3.397, 17.355], [1.15, 5.636, 20.701], [5.196, 0.888, 13.7], [9.975, 4.461, 15.484], [4.314, 1.975, 17.688], [4.663, 8.366, 20.881], [4.661, 0.39, 20.696], [6.409, 0.36, 22.648], [6.502, 9.628, 19.08], [2.906, 5.611, 22.647], [9.911, 9.484, 21.19], [8.157, 1.647, 22.286], [2.579, 4.294, 19.087], [8.158, 6.896, 22.283], [1.115, 0.374, 18.509], [2.947, 10.125, 18.947], [4.824, 8.634, 17.351], [4.659, 1.648, 22.279], [4.657, 3.114, 20.89], [9.933, 8.421, 17.097], [6.533, 4.406, 19.109], [9.908, 8.048, 22.718], [4.638, 4.609, 17.137], [8.185, 0.382, 18.662], [6.406, 8.051, 22.705], [4.863, 0.063, 18.296], [4.658, 6.9, 22.274], [2.245, 7.406, 11.102], [6.406, 2.801, 22.714], [2.823, 6.883, 18.418], [1.154, 3.111, 20.89], [9.906, 5.606, 22.653], [8.165, 8.36, 20.892], [1.645, 9.696, 14.717], [9.904, 4.23, 21.183], [9.905, 2.799, 22.71], [9.689, 6.967, 18.484], [9.897, 4.435, 18.978], [8.065, 5.596, 18.549], [2.905, 4.232, 21.183], [0.851, 6.978, 16.622], [2.912, 8.05, 22.704], [6.7, 8.571, 16.402], [9.912, 0.358, 22.662], [1.132, 5.875, 18.611], [10.273, 8.122, 11.662], [2.906, 2.8, 22.71], [2.912, 9.483, 21.179], [8.164, 0.385, 20.705], [4.66, 5.636, 20.697], [6.665, 1.596, 18.424], [1.157, 1.647, 22.282], [2.913, 0.359, 22.647], [8.062, 4.101, 17.115], [3.848, 6.657, 15.372], [8.606, 7.555, 15.706], [10.067, 3.166, 17.232], [6.409, 4.232, 21.184], [8.155, 3.107, 20.89], [1.156, 6.898, 22.282], [8.299, 9.69, 17.035], [5.79, 0.059, 16.248], [8.156, 5.635, 20.701], [6.145, 3.24, 17.437], [9.727, 1.645, 18.557], [1.081, 9.724, 16.771], [1.154, 0.389, 20.701], [7.615, 0.449, 14.471], [6.415, 9.483, 21.179], [4.415, 6.664, 17.355], [2.655, 3.578, 15.285], [9.311, 8.042, 13.484], [3.646, 0.837, 12.243], [10.02, 9.593, 18.978], [1.201, 4.581, 17.045], [9.985, 9.903, 14.715], [1.14, 5.755, 15.036], [0.865, 3.317, 13.352], [2.104, 1.116, 14.332], [4.372, 7.24, 12.623], [8.249, 4.908, 14.385], [8.714, 3.593, 12.919]]}, "structure_after_r2SCAN": {"cell_angstrom": [10.5, 10.5, 28.0], "elements": "O O Si O O O O Si O O O Si O O O Si O Si Si O O O O O O O Si O Si Si O O O Si O O Si O Si O Si O O O O Si O O Si O Si O O O O Si O O Si O O Si Si O O Si Si O Si Si O O O O Hf O O O O O O O O O Hf Hf O Hf Hf O O Hf O Hf O O O Hf O Hf Hf O O O O O O Hf Hf O O O Hf Hf O O Hf O Hf O O Hf O O O Hf O O O O Hf Hf O Hf O O O Hf O O O O Hf Hf O Po Po O O O Po O O O Po O", "tags": "100010011000011001001011001001101010111110011001111100111000010011110011221211122212221211122112112121212221221112121211222212211112221121112121111111111111", "positions_angstrom": [[6.561, 9.205, 9.912], [10.329, 9.98, 5.508], [3.38, 1.358, 6.211], [6.757, 5.049, 8.405], [1.031, 9.407, 9.782], [6.169, 8.656, 5.707], [4.841, 9.188, 7.89], [1.304, 8.548, 11.126], [10.102, 5.75, 13.486], [3.032, 5.545, 5.282], [8.821, 7.913, 5.584], [7.364, 7.682, 6.251], [7.902, 3.769, 6.436], [7.888, 7.052, 10.288], [3.037, 1.859, 10.412], [0.332, 0.782, 6.326], [10.494, 8.426, 7.616], [4.093, 2.067, 9.242], [10.331, 9.633, 8.705], [9.469, 2.91, 8.432], [10.458, 2.669, 10.845], [4.723, 3.605, 9.032], [6.844, 6.451, 17.336], [5.158, 0.802, 9.618], [10.488, 4.592, 6.728], [1.016, 7.548, 5.317], [10.058, 3.738, 9.715], [3.54, 8.05, 5.945], [9.413, 3.357, 6.871], [3.936, 7.301, 10.939], [3.648, 8.783, 14.319], [0.295, 0.471, 7.93], [1.889, 9.551, 12.277], [10.304, 8.426, 5.986], [7.869, 6.018, 12.611], [1.853, 0.997, 5.89], [9.384, 0.566, 14.285], [6.469, 4.749, 10.873], [6.387, 0.706, 14.69], [3.735, 2.623, 12.717], [10.248, 2.58, 12.435], [9.912, 2.078, 6.004], [6.963, 6.157, 5.947], [4.605, 6.218, 9.881], [0.846, 4.596, 9.196], [3.625, 4.202, 6.049], [1.872, 6.428, 7.448], [9.706, 1.582, 15.468], [7.762, 8.331, 9.345], [4.174, 8.875, 10.433], [5.564, 4.903, 9.547], [9.993, 1.053, 12.846], [3.558, 1.579, 7.818], [3.666, 2.724, 5.359], [6.54, 2.227, 15.223], [5.145, 9.68, 9.388], [6.142, 7.708, 14.48], [4.324, 0.111, 5.744], [2.386, 6.914, 5.964], [5.187, 4.408, 6.416], [7.48, 7.823, 7.85], [7.84, 5.62, 11.046], [4.714, 9.126, 6.288], [2.556, 3.998, 7.272], [1.004, 7.632, 14.052], [2.519, 2.561, 13.774], [4.582, 7.475, 14.086], [1.67, 1.689, 17.133], [6.7, 4.818, 6.793], [1.29, 4.928, 7.684], [9.044, 4.775, 10.398], [8.912, 9.468, 9.392], [6.654, 5.195, 22.357], [1.404, 7.949, 20.596], [3.209, 3.062, 17.082], [1.396, 5.222, 20.405], [5.389, 0.514, 13.43], [10.205, 4.241, 15.32], [4.549, 1.614, 17.386], [4.908, 7.951, 20.584], [4.906, -0.024, 20.399], [6.654, -0.055, 22.352], [6.766, 9.231, 18.733], [3.151, 5.197, 22.35], [10.156, 9.069, 20.894], [8.402, 1.232, 21.989], [2.827, 3.912, 18.807], [8.403, 6.481, 21.986], [1.341, 0.041, 18.227], [3.172, 9.796, 18.644], [5.014, 8.3, 17.102], [4.904, 1.234, 21.983], [4.902, 2.7, 20.594], [10.175, 8.059, 16.88], [6.784, 4.01, 18.816], [10.154, 7.634, 22.421], [4.885, 4.273, 16.872], [8.421, 0.034, 18.378], [6.652, 7.637, 22.408], [5.084, -0.279, 18.052], [4.904, 6.486, 21.978], [2.319, 7.269, 10.902], [6.652, 2.386, 22.418], [3.069, 6.528, 18.229], [1.4, 2.697, 20.593], [10.151, 5.192, 22.357], [8.41, 7.946, 20.596], [1.821, 9.458, 14.46], [10.149, 3.816, 20.886], [10.15, 2.384, 22.414], [9.911, 6.598, 18.245], [10.121, 4.056, 18.678], [8.293, 5.231, 18.289], [3.15, 3.817, 20.886], [1.123, 6.658, 16.428], [3.157, 7.636, 22.407], [6.916, 8.253, 16.242], [10.157, -0.056, 22.365], [1.379, 5.524, 18.359], [10.368, 7.911, 11.505], [3.151, 2.386, 22.413], [3.157, 9.069, 20.882], [8.409, -0.03, 20.408], [4.905, 5.221, 20.401], [6.895, 1.234, 18.157], [1.402, 1.233, 21.985], [3.158, -0.055, 22.35], [8.266, 3.788, 16.795], [4.005, 6.361, 15.164], [8.815, 7.15, 15.504], [10.344, 2.835, 16.962], [6.654, 3.818, 20.888], [8.4, 2.693, 20.594], [1.401, 6.483, 21.985], [8.57, 9.362, 16.73], [6.047, -0.28, 15.97], [8.401, 5.22, 20.404], [6.371, 2.87, 17.158], [9.975, 1.285, 18.252], [1.261, 9.415, 16.501], [1.399, -0.026, 20.404], [7.833, 0.161, 14.122], [6.66, 9.069, 20.883], [4.641, 6.322, 17.149], [2.903, 3.402, 15.045], [9.478, 7.753, 13.338], [3.777, 0.673, 12.12], [10.254, 9.226, 18.694], [1.466, 4.255, 16.796], [10.183, 9.651, 14.423], [1.37, 5.488, 14.82], [1.114, 3.136, 13.159], [2.399, 0.925, 13.985], [4.463, 7.077, 12.471], [8.463, 4.71, 14.332], [8.893, 3.346, 12.913]]}, "run_times": ["melt and quench of 2 cells with the learned potential PET-MAD, 64 runs (156 atoms): 1,996 to 5,693 s each on 4 vCPUs (AMD EPYC, Intel Xeon).", "r²SCAN relaxation, 128 runs (156 atoms): 351 to 2,498 s each on 16 vCPUs (AMD EPYC, Intel Xeon).", "HSE06 single point, 4 runs (156 atoms): 860 to 1,402 s each on 16 vCPUs (AMD EPYC, Intel Xeon)."]}